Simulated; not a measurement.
{"formula": "NaCeIn2Br6", "space_group": "R3", "property": "electric field gradients and quadrupole couplings", "method": {"name": "r²SCAN+U (U = 1 eV on Ce)", "program": "dft", "known_error": "In our tests on 74 crystals, none a known magnet or with a U, 83 quadrupole couplings lay typically 10% from the measured ones, but small ones can be far off, and in four salts with nearly degenerate d orbitals Fe's Mössbauer splittings were mostly 1.6 to 3 times too large."}, "notes": ["The gradients are for atoms at rest. Vzz is the tensor's principal value of largest size. A coupling is the size of eQVzz/h, for the isotope's tabulated quadrupole moment Q (Stone, IAEA, INDC(NDS)-0833, 2021). A site's number counts its element's sites in the structure's order.", "Spin–orbit coupling is left out, which can move the gradients at and beside Ce and In. In our tests it moved some heavy elements' by next to nothing, and Bi's in Bi₂Se₃ by over half.", "The gradients are those of the magnetic state, whose order, uneven filling of the orbitals or slight distortion can give a site a gradient or an asymmetry that the structure's symmetry forbids. Where it makes a site's atoms differ, the largest is given. An NQR line leaves out the hyperfine field of that order, which would split it.", "The remaining notes are on the crystal's structure and ground state.", "In our tests on UO₂, CeO₂ and CeF₃, the gap in r²SCAN+U was about 1 to 3 eV too narrow (against the measured gaps in Chen and Kaltsoyannis, J. Phys. Chem. C 126, 11426, 2022; Lukens et al., Chemical Science, 2023; and Itoh et al., Journal of Luminescence, 2009).", "r²SCAN+U can choose the wrong magnetic order, or give one to a crystal that really has none."], "caution": "The crystal's structure or ground state is in some doubt; see the notes after the results.", "structure": {"cell": {"a": 8.008, "c": 19.684}, "sites": [["Na", "3a", 0, 0, 0], ["Ce", "3a", 0, 0, 0.4957], ["In", "3a", 0, 0, 0.282], ["In", "3a", 0, 0, 0.7862], ["Br", "9b", 0.0844, 0.3457, 0.5708], ["Br", "9b", 0.0819, 0.7244, 0.0688]], "relaxed_in": "r²SCAN+U (U = 1 eV on Ce)", "starting_structure": "a calculated one from the Alexandria database"}, "values": {"sites": {"Na": {"Vzz_1e21_V_per_m2": 0.168, "asymmetry": 0.0, "isotope": "23Na", "quadrupole_coupling_size_MHz": 0.423, "highest_NQR_line_MHz": 0.212}, "Ce": {"Vzz_1e21_V_per_m2": null}, "In1": {"Vzz_1e21_V_per_m2": -0.9, "asymmetry": 0.0, "isotope": "115In", "quadrupole_coupling_size_MHz": 16.8, "highest_NQR_line_MHz": 2.8}, "In2": {"Vzz_1e21_V_per_m2": -0.115, "asymmetry": 0.0, "isotope": "115In", "quadrupole_coupling_size_MHz": 2.15, "highest_NQR_line_MHz": 0.358}, "Br1": {"Vzz_1e21_V_per_m2": -5.28, "asymmetry": 0.63, "Vzz_axis": "at 90° to its shortest bond (to Ce)", "isotope": "79Br", "quadrupole_coupling_size_MHz": 39.4, "highest_NQR_line_MHz": 21.0}, "Br2": {"Vzz_1e21_V_per_m2": -5.52, "asymmetry": 0.67, "Vzz_axis": "at 69° to its shortest bond (to Na)", "isotope": "79Br", "quadrupole_coupling_size_MHz": 41.2, "highest_NQR_line_MHz": 22.1}}}, "ground_state": {"method": "r²SCAN+U", "program": "dft", "energy_above_hull_meV_per_atom": 35, "magnetic_order": "ferromagnetic", "kind_of_order_is_decided_in_this_method": false}, "notes_on_the_results": {"notes": ["In 10²¹ V/m², Vzz comes out as +1.24 (asymmetry 0.00) at Ce. That isn't given as a value, since the f shell may be partly filled, and this calculation can't be relied on for which of its orbitals are filled.", "By Löwdin's projections, Br1's p orbital along the axis of Vzz holds 1.86 electrons, and the two across it 1.79 each on average; Br2's p orbital along the axis of Vzz holds 1.86 electrons, and the two across it 1.80 each on average. These counts move charge from anions to cations, so they compare only between sites with like neighbours, and to about 0.03 electron. In our tests an imbalance of under 0.2 electron followed the gradient poorly.", "The remaining notes are on the crystal's structure and ground state.", "The magnetic order is undecided, since the lowest states are too close to rank with confidence. The spins lie 8.0 Å or more apart and hardly couple, so they would be paramagnetic at all but the lowest temperatures.", "The electrons with a U may settle in several states, and this is the lowest that a search found in this cell."]}, "run_times": {"this_property": ["r²SCAN+U single point with electric field gradients (10 atoms, 128 k-points, spin-polarised): 40 s on 16 vCPUs (Intel Xeon).", "r²SCAN+U single point (10 atoms, 128 k-points, spin-polarised): 33 s on 16 vCPUs (Intel Xeon).", "Together these used 19 vCPU-minutes."]}}